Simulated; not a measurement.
{"formula": "Lu2MnO2Se2", "space_group": "P-4m2", "property": "magnetic ordering temperature, exchange couplings and magnons", "method": {"name": "r²SCAN fit to collinear orders' energies, with a classical Monte Carlo", "program": "The DFT code and UppASD 6.0.2", "known_error": "On insulators in our tests, it came within a quarter of the measured ordering temperature for 8 of 17, and was mostly too high."}, "notes": ["The couplings are from the energies of collinear orders, with the relaxed crystal held. 14 runs were made, in cells of up to 28 atoms. The k-meshes have 24 to 40 points.", "The Curie–Weiss temperature is much rougher than an ordering temperature, and can have the wrong sign where couplings compete.", "A coupling's neighbours are the number of such pairs that an atom of its first site has, on average.", "With the same couplings, quantum spins S would have mean-field and Curie–Weiss temperatures (S + 1)/S times as large as these classical ones.", "For Cr, Mn, Fe and Ni, r²SCAN's couplings are about 1.2 to 2.2 times too strong (judging by Alaei et al., arXiv:2504.15764). Classical spins order too low, which partly hides that in the temperature.", "The remaining notes are on the crystal's structure and ground state.", "r²SCAN can choose the wrong magnetic order, or give one to a crystal that really has none."], "caution": "Some of these results are doubtful; see the notes after them.", "values": {"neel_temperature_K": 200, "mean_field_temperature_K": 531, "curie_weiss_temperature_K": -596, "model_keeps_the_order": true, "magnon_bandwidth_meV": 56, "fastest_magnon_speed_km_per_s": 21, "mean_spins_with_what_they_induce_μB": {"Mn": 5.0}, "chief_couplings": [{"pair": "Mn–Mn", "distance_Å": 3.78, "neighbours": 4, "spins": "opposed", "J_meV": -36.4}, {"pair": "Mn–Mn", "distance_Å": 5.35, "neighbours": 4, "spins": "parallel", "J_meV": -0.7}, {"pair": "Mn–Mn", "distance_Å": 7.57, "neighbours": 4, "spins": "parallel", "J_meV": -1.4}]}, "structure": {"cell": {"a": 3.784, "c": 8.905}, "sites": [["Lu", "2g", 0, 0.5, 0.3773], ["Mn", "1a", 0, 0, 0], ["O", "1c", 0.5, 0.5, 0.5], ["O", "1d", 0, 0, 0.5], ["Se", "2g", 0, 0.5, 0.8141]], "relaxed_in": "r²SCAN", "starting_structure": "a guess, made by putting other elements into another crystal's structure, and relaxing or resizing it with learned potentials"}, "ground_state": {"method": "r²SCAN", "program": "dft", "energy_above_hull_meV_per_atom": 41, "magnetic_order": "antiferromagnetic"}, "notes_on_the_results": {"notes": ["They are fitted to E = −Σ J e·e over pairs of unit vectors, so a positive J favours parallel spins. There are 4 couplings, out to 8.9 Å, which take in those of longer bonds. Of the couplings, 1 is too small to tell from none, and taken as none. The fit misses the energies by 0.32 meV per spin, where those energies span 150 meV per spin.", "All of one atom's couplings add up to: Mn +137 meV. In such a sum each counts as positive where it favours this order. In the model, parallel spins lie 146 meV per spin above this order, with the structure held.", "In the model this order is stable against every small turn, so no spiral, canting or other order lies lower.", "In one direction its order has next to no stiffness, since its layers or chains are hardly coupled or since couplings cancel, and a lone layer or chain of such spins never quite orders. So the Monte Carlo's figure is only an estimate: the temperature at which the order spreads across the finite sample that was simulated, or across one of its layers. Whether and where the real crystal orders would depend on its anisotropy and on quantum fluctuations, which are left out.", "The magnons are from linear spin-wave theory without anisotropy. The long waves' speed in the slowest direction couldn't be settled.", "The remaining notes are on the crystal's structure and ground state.", "Without a U, the gap in r²SCAN of a compound with moments on an open d shell can be several times too narrow."]}, "run_times": {"this_property": ["r²SCAN single point, 14 runs (spin-polarised): from 24 s (14 atoms, 36 k-points) to 98 s (28 atoms, 24 k-points) on 4 vCPUs (Intel Xeon), summing to 11 min.", "UppASD, classical Heisenberg Monte Carlo temperature scan with the model's ground state and spin waves (2 spins and 12 couplings per cell, supercells of some thousands of spins): 30 s on 16 vCPUs (AMD EPYC).", "Together these used 53 vCPU-minutes."]}}